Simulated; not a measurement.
{"formula": "AcHfIrO6", "space_group": "P312", "property": "orbital make-up of the electronic states", "method": {"name": "r²SCAN, with Löwdin's projections of the states", "program": "our DFT code", "known_error": "In our tests on 61 crystals, our DFT code and VASP agreed within 0.05 eV on a centre and 1 point on a share nine times in ten, but another choice of orbitals often changes a share by 10 to 60% of itself, and typically moves a centre by 0.1 eV, or by 0.3 for an early metal's d and 0.7 for a metal's p."}, "notes": ["Our DFT code projects the states on free atoms' orbitals, made orthogonal by Löwdin's method, and our own script averages over energy, so counts and shares are approximate.", "A shell's centre is the mean energy of the middle 80% of its filled states, over all its element's atoms, and its marks are the means around their 10% and 90% points. Its count includes its share of the bonds, so a formally empty shell has one too.", "What a shell has below the lowest energy that is counted, as in the 2s bands of N, O and F, is left out, so its count can be short.", "Energies are from the valence-band top, and states are counted down to −12 eV. A shell may have gaps between its marks, so its centre is a mean and needn't be a level. Weight in a distant band can pull a mark far out, and the centre too.", "The shares of the highest filled and the lowest empty state are means over any states that are degenerate with them. Those within 0.3 eV can differ, since a flatter band nearby can outweigh that state.", "The rest of the states lies in shells that aren't named, such as most elements' outer s, or in no orbital, as between the atoms. Most metals' empty p shells aren't projected on, so their neighbours' counts and shares take in part of that weight.", "The d shell of Ac is wide enough to take in part of the neighbours' states, so its weight in the filled states can be too high.", "The f shell of Ac is empty in the free atom, so its count is mixed in from other states, and its weight in the filled states depends much on the projection.", "These states are calculated without spin–orbit coupling, which would split Hf 5d and Ir 5d.", "The remaining notes are on the crystal's structure and ground state.", "The magnetic orders were compared without spin–orbit coupling, which is strong on Ir, and can change which is lowest.", "r²SCAN can choose the wrong magnetic order, or give one to a crystal that really has none."], "caution": "The crystal's structure or ground state is in some doubt; see the notes after the results.", "structure": {"cell": {"a": 5.333, "c": 5.417}, "sites": [["Ac", "1a", 0, 0, 0], ["Hf", "1d", "1/3", "2/3", 0.5], ["Ir", "1f", "2/3", "1/3", 0.5], ["O", "6l", 0.3766, 0.0152, 0.707]], "relaxed_in": "r²SCAN", "starting_structure": "a calculated one from the Alexandria database"}, "values": {"filled_shells": {"Ac 6d": {"electrons_per_atom": 0.9, "centre_eV": -3.98, "lower_mark_eV": -6.4, "upper_mark_eV": -1.5}, "Ac 5f": {"electrons_per_atom": 0.4, "centre_eV": -3.37, "lower_mark_eV": -5.9, "upper_mark_eV": -1.3}, "Hf 5d": {"electrons_per_atom": 1.7, "centre_eV": -4.38, "lower_mark_eV": -6.3, "upper_mark_eV": -2.2}, "Ir 5d": {"electrons_per_atom": 6.3, "centre_eV": -4.43, "lower_mark_eV": -6.7, "upper_mark_eV": -0.3}, "O 2p": {"electrons_per_atom": 4.8, "centre_eV": -3.52, "lower_mark_eV": -6.1, "upper_mark_eV": -1.6}}, "shares_within_0.3_eV_of_the_valence_band_top_percent": {"Ir 5d": 53, "O 2p": 40, "Hf 5d": 2, "Ac 6d": 2, "Ac 5f": 1, "the rest": 2}, "shares_within_0.3_eV_of_the_conduction_band_bottom_percent": {"Ir 5d": 56, "O 2p": 36, "Ac 6d": 2, "Hf 5d": 2, "Ac 5f": 1, "the rest": 2}, "shares_of_the_highest_filled_state_percent": {"Ir 5d": 50, "O 2p": 42, "Hf 5d": 3, "Ac 6d": 1, "Ac 5f": 1, "the rest": 3}, "shares_of_the_lowest_empty_state_percent": {"Ir 5d": 60, "O 2p": 31, "Ac 6d": 3, "Hf 5d": 2, "Ac 5f": 1, "the rest": 2}}, "ground_state": {"method": "r²SCAN", "program": "our DFT code", "energy_above_hull_meV_per_atom": 72, "magnetic_order": "antiferromagnetic"}, "notes_on_the_results": {"notes": ["The remaining notes are on the crystal's structure and ground state.", "A distortion to a lower symmetry strains the crystal by up to 1.1% and shifts atoms by up to 0.06 Å, which is averaged out in the structure that is given.", "Without a U, the gap in r²SCAN of a compound with moments on an open d shell can be several times too narrow.", "By the formula's charges, its Ir has four 5d electrons, and in an octahedron spin–orbit coupling usually leaves such an ion with no moment (J = 0). So the real crystal may well have no moments on Ir, and no order of them. In our tests K₂OsBr₆ and Ba₂YIrO₆ kept their moments even with the coupling, though both are really non-magnetic (Warzanowski et al., doi:10.1103/PhysRevB.108.125120, 2023; and Hammerath et al., arXiv:1707.06027, 2017)."]}, "run_times": {"this_property": ["Our DFT code, r²SCAN single point with density of states (18 atoms, 147 k-points, 720-point k-mesh for the density of states, spin-polarised): 5.8 min on 16 vCPUs (Intel Xeon)."]}}